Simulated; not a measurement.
{"formula": "WB", "space_group": "I4_1/amd", "property": "relaxed structure and formation energy", "method": {"name": "r²SCAN", "program": "our DFT code", "known_error": "On alloys and other crystals with few anions or none in our tests, it missed measured formation enthalpies by 0.05 eV per atom and volumes by 1.5% on average."}, "notes": ["A learned potential took the relaxation's first steps, and DFT finished it. No distortion of lower symmetry was looked for, except any that an order of spins or orbitals brings, so the crystal may be unstable against one.", "The values with spin–orbit coupling rest on a further run, with no atom moved. All the others leave it out. In our tests on six compounds, our DFT code and VASP differed by 0.01 eV per atom on average in the coupling's effect on the formation energy.", "The hull is built from a list of measured and predicted phases of these elements, in the same method. Most of those were relaxed by a learned potential and then loosely by DFT, which in a few left the potential's cell as it was.", "In our tests the cohesive energies of 22 transition metals missed by 0.4 eV per atom on average, and a compound carries its elements' errors in proportion.", "The states at the Fermi level are averaged over about 0.1 eV.", "The formation energy is relative to bcc W and α-rhombohedral B."], "values": {"formation_energy_eV_per_atom": -0.379, "energy_above_hull_meV_per_atom": 0, "cohesive_energy_eV_per_atom": 7.46, "band_gap_eV": 0.0, "states_at_fermi_level_per_eV_per_atom": 0.28, "unenhanced_sommerfeld_coefficient_mJ_per_K2_per_mol_of_atoms": 0.66, "density_g_per_cm3": 15.63, "volume_Å3_per_atom": 10.34, "magnetic_order": "none", "formation_energy_with_spin_orbit_eV_per_atom": -0.356, "band_gap_with_spin_orbit_eV": 0.0, "states_at_fermi_level_with_spin_orbit_per_eV_per_atom": 0.29, "dimensions_of_bonding": 3, "is_polar": false, "nearest_neighbours_Å": {"B–B": 1.89, "W–B": 2.32}, "neighbours": {"W": "7 B (4 at 2.32, 2 at 2.34 and 1 at 2.48 Å) and 10 W (4 at 2.85, 2 at 2.89 and 4 at 3.13 Å)", "B": "2 B at 1.89 Å (112° apart) and 7 W (4 at 2.32, 2 at 2.34 and 1 at 2.48 Å)"}, "lowest_mixture_of_other_formulas": [{"formula": "WB2", "space_group": "P6_3/mmc", "share_of_atoms": 0.5, "formation_energy_eV_per_atom": -0.367, "structure_is_from": "our own calculations"}, {"formula": "W2B", "space_group": "I4/mcm", "share_of_atoms": 0.5, "formation_energy_eV_per_atom": -0.266, "structure_is_from": "the Materials Project"}], "energy_above_that_mixture_meV_per_atom": -62}, "measured": ["Measured at an unlisted temperature: a = 3.115 Å and c = 16.930 Å (Wyckoff, Crystal Structures, volume 1, 1963; COD 9008954). The relaxed volume is 0.7% larger. In the measured cell, the relaxed fractional coordinates put every atom within 0.14 Å of its measured place.", "The measured superconducting critical temperature is 4.3 K, by magnetic measurements (Kayhan et al., Solid State Sciences, 2012).", "Measured: Sommerfeld coefficient 1.06 mJ/(K²·mol of atoms).", "Measured: cohesive energy 7.73 eV per atom (tetragonal, atomization energy from thermochemical data at 298 K).", "Measured: density 15.2 g/cm³ (298 K).", "Measured: density 16 g/cm³ (α, tetragonal, theoretical density).", "Measured: formation enthalpy -71.1 kJ/mol (tetragonal, 298 K).", "Measured: formation enthalpy -63 kJ/mol, or -0.326 eV/atom (α, tetragonal Bg α-MoB-type, 298 K).", "Measured: formation enthalpy -66.1 kJ/mol, or -0.343 eV/atom (tetragonal, 298 K).", "Measured: volume 10.27 Å³/atom (diffraction)."], "structure": {"origin_choice": 2, "cell": {"a": 3.129, "c": 16.891}, "sites": [["W", "8e", 0, 0.25, 0.0719], ["B", "8e", 0, 0.25, 0.2188]], "relaxed_in": "r²SCAN", "before_relaxation": {"source": "a measured one from the Crystallography Open Database", "space_group": "I4_1/amd", "origin_choice": 2, "cell": {"a": 3.115, "c": 16.93}, "sites": [["W", "8e", 0, 0.25, 0.072], ["B", "8e", 0, 0.25, 0.227]]}}, "notes_on_the_results": {"notes": ["Another structure of this formula, one from the Materials Project in space group Cmcm, lies 15 meV per atom above the crystal.", "The relaxed crystal is itself among the listed phases, one from the Materials Project, and the Materials Project or the COD lists a sample in its space group.", "No lower state came from starting with parallel spins."]}, "run_times": {"relaxation_and_ground_state": ["Our DFT code, r²SCAN single point, 5 runs (8 atoms): from 6 s (100 k-points, spin-polarised) to 21 s (512 k-points, spin-polarised, light settings) on 4 vCPUs (Intel Xeon), summing to 56 s.", "Our DFT code, r²SCAN relaxation (8 atoms, 576 k-points, 7 steps): 29 s on 4 vCPUs (Intel Xeon).", "Our DFT code, r²SCAN single point with band energies (8 atoms, 675 k-points, bands at 255 k-points): 11 s on 4 vCPUs (Intel Xeon).", "Our DFT code, r²SCAN single point with density of states (8 atoms, 243 k-points, 1,944-point k-mesh for the density of states): 5 s on 4 vCPUs (Intel Xeon).", "Our DFT code, r²SCAN+SOC single point with density of states (8 atoms, 243 k-points, 1,944-point k-mesh for the density of states): 17 s on 16 vCPUs (Intel Xeon).", "Together these used 11 vCPU-minutes."]}}